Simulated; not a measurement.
{"formula": "KLiMnO2", "space_group": "C2/m", "property": "altermagnetism and spin splitting", "method": {"name": "r²SCAN+U (U = 1.7 eV on Mn)", "program": "dft", "known_error": "Its classing of a given order agreed with a second analysis for all 137 antiferromagnets in our tests, so it is as sure as the calculated order and structure."}, "notes": ["The remaining notes are on the crystal's structure and ground state.", "In our tests on oxides of divalent Mn or Ni, the gap in r²SCAN with a U was mostly too narrow, by up to 1.8 eV.", "r²SCAN+U can choose the wrong magnetic order, or give one to a crystal that really has none."], "caution": "The crystal's structure or ground state is in some doubt; see the notes after the results.", "values": {"is_altermagnet": false, "largest_spin_moment_within_a_sphere_μB": 3.9}, "structure": {"cell": {"a": 11.075, "b": 3.377, "c": 8.339, "beta": 120.73}, "sites": [["K", "4i", 0.1586, 0, 0.1313], ["Li", "4i", 0.3375, 0, 0.5547], ["Mn", "4i", 0.0447, 0, 0.6832], ["O", "4i", 0.1626, 0, 0.5586], ["O", "4i", 0.4685, 0, 0.1935]], "relaxed_in": "r²SCAN+U (U = 1.7 eV on Mn)", "starting_structure": "a calculated one from the Materials Project"}, "ground_state": {"method": "r²SCAN+U", "program": "dft", "energy_above_hull_meV_per_atom": 0, "magnetic_order": "antiferromagnetic"}, "notes_on_the_results": {"notes": ["In the calculated order, spins are opposed in all of the Mn–Mn pairs at 2.69 Å and in all at 3.38 Å. The real crystal's pattern can be another.", "It isn't an altermagnet, since a translation takes one spin's atoms to the other's, which makes the two spins' bands the same at every k-point. None of the orders that were searched is one.", "The remaining notes are on the crystal's structure and ground state.", "Learned potentials relaxed some other structures of this formula and put them higher, and DFT didn't calculate them, so one may still be lower."]}}